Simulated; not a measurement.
{"formula": "La3YO6", "space_group": "R-3", "property": "barrier to an ion's migration", "of": {"ion": "O", "charge": -2, "mechanism": "interstitial", "path": "the easiest"}, "method": {"name": "HSE06 in a supercell, on paths from nudged elastic bands in the learned potential PET-MAD", "program": "The DFT code, with UPET 0.3.1 and ASE 3.30 for the paths", "known_error": "In our tests on 21 barriers of charged defects in insulators, nearly all of them vacancies, HSE06 missed the measured one by 0.16 eV on average and was too low in 17, where r²SCAN missed by 0.13 eV."}, "notes": ["The barrier is the least energy, above the lowest form of one isolated interstitial, at which the hops that were found join into an endless path. The energy to make the interstitial, its binding to other defects, and zero-point motion are left out.", "The potential's own figures, the hops' lengths and the size corrections come from structures that the learned potential PET-MAD relaxed and DFT didn't. The potential was trained on r²SCAN, and has no notion of charge.", "Each energy has its own size correction, for the strain between the defect and its periodic copies, which the potential finds in a cell of 180 atoms.", "HSE06 samples the supercell's whole zone with one special k-point.", "The search follows a limited number of forms and hops, and can miss a lower path.", "Fixed settings of the search for hops, unless a run says otherwise: BFGS relaxes the defect's forms to 0.015 eV/Å or for 150 steps, whichever comes first. Each hop is first relaxed halfway along, in up to 5 of the roomiest ways past the atoms in between. Only hops that may bear on a barrier, and a few more, get a band, by one of those ways. Another way gets one only if its middle lies below that band's top, so a lower way can be missed. A band starts with 5 to 9 images between its ends, and has springs of 1 eV/Å² and the improved tangent. FIRE moves it to 0.3 eV/Å or for 25 steps, and then, with its top image climbing and looser limits for the others, to 0.04 eV/Å or for 80 steps. A band that passes a resting place is split there. A top image that hasn't settled is then moved on its own, by BFGS. A hop is given up if its ends relax to other places, if over 0.12 eV/Å is left on its top image, or if an atom jumps over 2.2 Å between images. In a larger cell BFGS relaxes each form and saddle to 0.01 eV/Å or for 110 steps, with a saddle kept from moving along its unstable mode, or along its band if none is found. It counts as lost there if its fastest atom's distance to one of its 4 nearest neighbours changes by over 0.3 Å. Any band still running 120 minutes into the search is stopped, and so is any relaxation at 180 minutes.", "Fixed settings of the denser bands in PET-MAD: up to 12 hops that still have no saddle, and may decide the easiest path or the barrier that was asked for, get such bands from two starts, and keep the lower. Those have 7 to 35 images between their ends, whatever number the run has set, and springs of 5 eV/Å². FIRE moves them whole for up to 250 steps, and only then do their top images climb, by BFGS. They are given up 220 minutes into the search, and in this potential the search's other two limits on time are 180 minutes longer than usual.", "Fixed settings of DFT's correction of a hop: it takes up to 10 quasi-Newton steps, which start from the potential's force constants and move no atom over 0.2 Å. They end once the next is predicted to change the energy by under 0.02 eV, or 0.06 after the last that is allowed, and that change is added. A saddle whose first forces reach 0.15 eV/Å (rms) is also tested by a step off it, if any step is left. HSE06 takes its own such steps after the semilocal functional's, from that one's geometry and force constants wherever it has settled the cell.", "The remaining notes are on the crystal's structure and ground state.", "The gap in r²SCAN is typically 20 to 30% too narrow, by our tests."], "caution": "Some of these results are doubtful; see the notes after them.", "structure": {"cell": {"a": 10.145, "c": 11.787}, "sites": [["La", "18f", 0.0384, 0.2661, 0.2089], ["Y", "3a", 0, 0, 0], ["Y", "3b", 0, 0, 0.5], ["O", "18f", 0.0274, 0.1845, 0.8776], ["O", "18f", 0.0303, 0.2121, 0.4056]], "relaxed_in": "r²SCAN", "starting_structure": "a calculated one from the Alexandria database"}, "values": {"barrier_eV": 1.16, "hops_calculated_in_DFT": [{"between": "form A and form B", "atoms_move_in_step": false, "atoms_move_by_Å": [2.81, 2.47], "saddle_above_the_lowest_form_eV": 1.16}, {"between": "form A and form B", "length_Å": 3.37, "saddle_above_the_lowest_form_eV": 1.16}, {"between": "form B and form B", "atoms_move_by_Å": [2.99, 1.97], "saddle_above_the_lowest_form_eV": 1.18}, {"between": "form A and form A", "atoms_move_by_Å": [4.07, 2.47], "saddle_above_the_lowest_form_eV": 1.27}, {"between": "form A and form B", "atoms_move_by_Å": [2.59, 1.97], "saddle_above_the_lowest_form_eV": 1.31}, {"between": "form B and form B", "atoms_move_by_Å": [2.99, 2.05], "saddle_above_the_lowest_form_eV": 1.32}], "neighbours_of_the_moving_ion": {"at_the_limiting_saddle": "3 La at 2.32 to 2.47 Å, 1 more La at 3.12 Å and 2 Y at 3.19 to 3.63 Å", "nearest_other_atom_there": "O at 2.65 Å", "nearest_La_there_had_they_not_moved": "2.53 to 2.67 Å"}, "size_correction_in_the_barrier_eV": 0.06, "by_the_learned_potential_alone": {"barrier_eV": 1.07, "energies_along_the_limiting_hop_without_size_correction_eV": [0.0, 0.27, 0.56, 0.67, 0.81, 0.89, 1.01, 0.87, 0.76], "limiting_hop_bows_by_Å": 0.6}}, "ground_state": {"method": "r²SCAN", "program": "dft", "energy_above_hull_meV_per_atom": 4, "magnetic_order": "none"}, "notes_on_the_results": {"notes": ["The supercell has 60 atoms and repeats every 10.1 Å, with the crystal's lattice held. The interstitial is made by adding O²⁻, against a uniform background charge, so no polaron goes with it. The lattice is r²SCAN's, and HSE06's own could give another barrier. The potential has no notion of charge, so its own energies may be those of another charge.", "As the potential relaxes it, without DFT, the interstitial can rest in several forms. Form A is at (0.00, 0.00, 0.28), with 1 Y at 2.25 Å and 3 La at 2.43 Å. Form B, which is 0.79 eV higher, is at (0.38, 0.23, 0.33), with 1 Y at 2.36 Å, 4 La at 2.42 to 2.83 Å and 4 O at 2.52 to 2.94 Å.", "For comparison, r²SCAN by the DFT code puts the limiting saddle 1.12 eV above the same form of the interstitial, with the same correction for the cell's size, where HSE06 has 1.16.", "On the interstitial and the saddle as r²SCAN had relaxed them, HSE06 found forces of 0.06 and 0.06 eV/Å (rms), for which the change from relaxing, under 0.02 eV, was only estimated.", "Of 33 candidate hops, the potential has a finished band for 17. The search dropped 4 of the 33 beforehand, for lying over about 5 eV halfway or for sliding to another resting place. With no correction for the cell's size, it has the limiting hop's top at 1.01 eV. The lowest hops that this calculation left to the potential are one from form B to form B, of 2.60 Å along ⟨1 −2 0⟩, with its top at 1.17 eV; one from form A to form B, in which 2 atoms move together, by 4.07 and 2.55 Å, at 1.23 eV; one from form B to form B, in which 2 atoms move together, by 3.50 and 2.55 Å, at 1.29 eV. Those with no finished band include one from form B to form B, in which 2 atoms move, by 3.52 and 3.39 Å, whose roughly relaxed middle lies at 1.36 eV.", "HSE06's barrier was sought only for the easiest path. In the semilocal functional, the easiest path takes 1.12 eV, and joining hops into one network in all three directions takes 1.12 eV, by a calculation that rests partly on structures which only the potential relaxed.", "In the supercell the potential has 1.01 eV for the saddle that limits its own easiest path, and on the same structures, with no atom moved, a second potential, PET-OMat, has 0.91 eV.", "The remaining notes are on the crystal's structure and ground state.", "Learned potentials relaxed some other structures of this formula and put them higher, and DFT didn't calculate them, so one may still be lower."]}, "run_times": {"this_property": ["HSE06 single point, 8 runs: from 13 s (20 atoms, 3×3×3 k-mesh) to 40 s (61 atoms, 1 k-point, charged cell) on 16 vCPUs (AMD EPYC), summing to 4.2 min.", "r²SCAN single point (20 atoms, 3×3×3 k-mesh): 5 s on 4 vCPUs (AMD EPYC 9R05).", "The learned potential PET-MAD, relaxations and nudged elastic bands for an interstitial's hops, then single points of the smaller cell in PET-OMat (61 atoms, at least 17 paths, minima and saddles relaxed again with 181 atoms): 2.3 h on 16 vCPUs (AMD EPYC).", "The learned potential PET-MAD, finite-difference Hessian to precondition DFT's steps, 7 runs (61 atoms): 40 to 80 s each on 4 vCPUs (AMD EPYC), summing to 6.4 min.", "r²SCAN single point, 14 runs (61 atoms, 1 k-point, charged cell): 15 to 23 s each on 4 vCPUs (AMD EPYC), summing to 4.8 min.", "Together these used 39 vCPU-hours."]}}